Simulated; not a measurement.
{"formula": "MgMnHfSe4", "space_group": "Imma", "property": "magnetic ground state among collinear orders", "method": {"name": "r²SCAN", "program": "dft", "known_error": "On insulators without a U in our tests, it told rightly whether a magnet has a net moment or is an antiferromagnet in 124 of 135, missed measured ordered moments by 0.4 μB on average, and gave an order to 9 of 22 that really have none. Its competing phases and elements may have used any of our builds. Put on one zero, their energies agreed within 0.13 meV per atom in nine of ten, but about one magnetic run in fifty ended in another state."}, "notes": ["The moments are spins alone, and a site's is that within a sphere whose radius is about 0.4 of its atom's shortest bond.", "The values with spin–orbit coupling rest on a further run, with no atom moved and the spins started along c. All the others leave it out."], "caution": "Some of these results are doubtful; see the notes after them.", "values": {"magnetic_order": "antiferromagnetic", "kind_of_order_is_decided_in_this_method": true, "net_moment_μB_per_formula_unit": 0.0, "site_moments_μB": {"Mn": [4.39, -4.39]}, "with_spin_orbit": {"sizes_of_spin_moments_μB": {"Mn": 4.39}}, "without_it_on_the_same_k_points": {"sizes_of_spin_moments_μB": {"Mn": 4.39}}, "list_of_orders": [{"order": "the ground state's order (spins opposed in all of the Mn–Mn pairs at 3.89 Å and none at 6.88 Å)", "energy_meV_per_magnetic_atom": -12.9}, {"order": "spins opposed in none of the Mn–Mn pairs at 3.89 Å and all at 6.88 Å", "energy_meV_per_magnetic_atom": -12.2}, {"order": "spins opposed in half of the Mn–Mn pairs at 3.89 Å and half at 6.88 Å", "energy_meV_per_magnetic_atom": -8.9}, {"order": "spins opposed in all of the Mn–Mn pairs at 3.89 Å and half at 6.88 Å", "energy_meV_per_magnetic_atom": -8.3}, {"order": "parallel spins", "energy_meV_per_magnetic_atom": 0}]}, "structure": {"cell": {"a": 7.786, "b": 7.83, "c": 11.307}, "sites": [["Mg", "4e", 0, 0.25, 0.641], ["Mn", "4c", 0.25, 0.25, 0.25], ["Hf", "4a", 0, 0, 0], ["Se", "8h", 0, 0.0191, 0.2349], ["Se", "8i", 0.2378, 0.25, 0.0025]], "relaxed_in": "r²SCAN", "starting_structure": "a calculated one from the Alexandria database"}, "ground_state": {"method": "r²SCAN", "program": "dft", "energy_above_hull_meV_per_atom": 58}, "notes_on_the_results": {"notes": ["By their coarse meshes of k-points, the list's energies can be several meV off.", "Spins are opposed in all of the Mn–Mn pairs at 3.89 Å. The spins form alternating (100) layers, 3.9 Å apart.", "This is the lowest state found from seven collinear starts. The list's distances and energies, per Mn, are from rougher runs with fewer k-points, on the structure relaxed from parallel spins. With the full k-points, and relaxed only where that promised a gain, this state lies 12.9 meV per Mn below parallel spins. Relaxing this order promised next to no gain, so its structure is the one to which the parallel start relaxed. The list leaves out further states, from −7.6 up. In the list, the state at 0 is a metal.", "Without a U, the gap in r²SCAN of a compound with moments on an open d shell can be several times too narrow."]}}